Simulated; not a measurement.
{"formula": "AgCuCr4Se8", "space_group": "F-43m", "property": "band gap", "method": {"name": "HSE06, without phonons or spin–orbit coupling", "program": "dft", "known_error": "In our tests HSE06 left no gap in two magnets that are measured to have one of about 1 eV or more."}, "notes": ["The calculation keeps the crystal's symmetry, so it could miss a gap that needs orbitals or charges to order, or atoms to pair.", "The remaining notes are on the crystal's structure and ground state.", "Without a U, r²SCAN can turn an insulating sulfide or selenide with moments into a metal, as r²SCAN did GaV₄S₈ in our tests, though most such metals had no gap in HSE06 either.", "r²SCAN can give a metal moments that are too large, or that the real one lacks, and can choose the wrong order."], "values": {"band_gap_eV": 0.0}, "structure": {"cell": {"a": 10.527}, "sites": [["Ag", "4a", 0, 0, 0], ["Cu", "4c", 0.25, 0.25, 0.25], ["Cr", "16e", 0.6241, 0.6241, 0.6241], ["Se", "16e", 0.3824, 0.3824, 0.3824], ["Se", "16e", 0.8618, 0.8618, 0.8618]], "relaxed_in": "r²SCAN", "starting_structure": "a guess, made by putting other elements into another crystal's structure, and relaxing or resizing it with learned potentials"}, "ground_state": {"method": "r²SCAN", "program": "dft", "energy_above_hull_meV_per_atom": 8, "band_gap_eV": 0.0, "magnetic_order": "ferromagnetic"}, "notes_on_the_results": {"notes": ["Neither spin has a gap at the Fermi level in HSE06.", "The remaining notes are on the crystal's structure and ground state.", "The ground state's Fermi level lies about 0.6 eV below a gap of about 0.5 eV, with 2 holes between them for every 14 atoms."]}, "run_times": {"this_property": ["HSE06 single point with band energies (14 atoms, 4×4×4 k-mesh, bands at 3 k-points, spin-polarised): 3.7 min on 16 vCPUs (AMD EPYC).", "HSE06 single point with band energies (14 atoms, 4×4×4 k-mesh, bands at 3 k-points, spin-polarised): 2.6 min on 32 vCPUs (AMD EPYC).", "PBEsol+U single point, 6 runs (14 atoms, 2×2×2 k-mesh, spin-polarised): 10 to 17 s each on 4 vCPUs (AMD EPYC), summing to 82 s.", "PBEsol+U search for the lowest filling of the orbitals (14 atoms, 2×2×2 k-mesh, spin-polarised, light settings): 9 s on 4 vCPUs (AMD EPYC).", "Together these used 2.5 vCPU-hours."]}}